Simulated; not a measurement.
{"formula": "C14H28CoN2O12", "space_group": "P-1", "property": "magnetic ordering temperature, exchange couplings and magnons", "method": {"name": "r²SCAN+U+rVV10 (U = 2.3 eV on Co) fit to collinear orders' energies, with a classical Monte Carlo", "program": "The DFT code and UppASD 6.0.2", "known_error": "On oxides and fluorides with a U it was mostly too low, and came within a quarter of the measured ordering temperature for 7 of 9 in our first test but only 1 of 11 in a second, where it gave 0.1 to 2 times the measured one, and it was far too high for a ferromagnetic iodide."}, "notes": ["These values belong to the calculated collinear order, which may well not be the real one, and another order would have others.", "The couplings are from the energies of collinear orders, with the relaxed crystal held. 14 runs were made, in cells of up to 114 atoms. The k-meshes have 12 points.", "The Curie–Weiss temperature is much rougher than an ordering temperature, and can have the wrong sign where couplings compete.", "With the same couplings, quantum spins S would have mean-field and Curie–Weiss temperatures (S + 1)/S times as large as these classical ones.", "With a U the couplings and magnons may still be too strong. Classical spins order too low, which can hide that in the temperature.", "The remaining notes are on the crystal's structure and ground state.", "In our tests on oxides, the gap in r²SCAN with a U missed measured ones by 0.5 eV on average, and was about as often too wide as too narrow.", "r²SCAN+U+rVV10 can choose the wrong magnetic order, or give one to a crystal that really has none."], "caution": "Some of these results are doubtful; see the notes after them.", "values": {"curie_temperature_K": null}, "structure": {"cell": {"a": 6.863, "b": 7.685, "c": 9.737, "alpha": 79.44, "beta": 87.6, "gamma": 71.03}, "sites": [["N", "2i", 0.0417, 0.8069, 0.1898], ["H", "2i", 0.0631, -0.0206, 0.6969], ["H", "2i", 0.094, 0.1806, 0.4775], ["H", "2i", 0.114, 0.3525, 0.3026], ["H", "2i", 0.1375, 0.5759, 0.0937], ["H", "2i", 0.2422, 0.1934, 0.0178], ["H", "2i", 0.2464, 0.0865, 0.1718], ["H", "2i", 0.303, 0.7646, 0.868], ["H", "2i", 0.3974, 0.8112, 0.9999], ["H", "2i", 0.3595, 0.4049, 0.5873], ["H", "2i", 0.3726, 0.3854, 0.8407], ["H", "2i", 0.4158, 0.902, 0.4046], ["H", "2i", 0.3906, 0.6228, 0.3652], ["H", "2i", 0.4373, 0.176, 0.8134], ["H", "2i", 0.5082, 0.0548, 0.334], ["Co", "1a", 0, 0, 0], ["C", "2i", 0.0097, 0.5637, 0.4353], ["C", "2i", 0.0209, 0.1292, 0.6916], ["C", "2i", 0.0385, 0.2441, 0.5682], ["C", "2i", 0.0755, 0.4982, 0.3107], ["C", "2i", 0.0892, 0.6231, 0.1919], ["C", "2i", 0.3991, 0.6425, 0.6492], ["C", "2i", 0.4745, 0.4765, 0.5756], ["O", "2i", 0.1539, 0.1554, 0.0919], ["O", "2i", 0.2832, 0.8582, 0.9307], ["O", "2i", 0.3423, 0.6085, 0.7739], ["O", "2i", 0.3978, 0.8016, 0.5868], ["O", "2i", 0.3986, 0.2528, 0.8865], ["O", "2i", 0.4331, 0.9729, 0.3128]], "relaxed_in": "r²SCAN+U+rVV10 (U = 2.3 eV on Co)", "starting_structure": "a measured one from the Crystallography Open Database"}, "ground_state": {"method": "r²SCAN+U+rVV10", "program": "dft", "energy_above_hull_meV_per_atom": 94, "magnetic_order": "ferromagnetic", "kind_of_order_is_decided_in_this_method": false}, "notes_on_the_results": {"notes": ["The fit is too poor for any of the figures below to be given as a value. Such a misfit comes from couplings of more than two spins, from orbitals that are filled differently in different orders, or from longer couplings than could be fitted.", "They are fitted to E = −Σ J e·e over pairs of unit vectors, so a positive J favours parallel spins. There are 4 couplings, out to 9.7 Å, which take in those of longer bonds. Of the couplings, 3 are too small to tell from none, and taken as none. The fit misses the energies by 0.06 meV per spin, where those energies span 0.21 meV per spin. The spins are Co 3.0 μB, by the orders' net moments.", "The chief couplings in meV, each with the first atom's number of such neighbours: Co–Co −0.05 (2 at 6.86 Å).", "All of one atom's couplings add up to: Co −0.11 meV.", "Cooled in UppASD, the model ends in a spiral or canted state, 0.11 meV per spin below this order. In that state the Co–Co pairs at 6.86 Å that are parallel in this order have a mean cosine of −1.00. The gain is under twice what the fit misses its own energies by, so it doesn't show which state is really lower.", "In a classical Monte Carlo (UppASD) it is disordered even at a twenty-fifth of the 0.42 K of mean field, so no ordering temperature or magnons are given. Its couplings of over a twentieth of the strongest join the spins only into chains. The Curie–Weiss temperature is −0.42 K for these classical spins.", "The remaining notes are on the crystal's structure and ground state.", "Its volume ends 7% smaller than in the measured structure from which it began. The calculation leaves out thermal and zero-point expansion.", "The lowest calculated mixture of competing phases rests on the fitted energy of Co, with which that metal's compounds are usually off by 0.1 eV for each of its atoms, and seldom by over 0.3. Alloys and other metal-rich compounds of Co are left out in r²SCAN+U+rVV10, and one of them might lower the mixture.", "The magnetic order is undecided, since the lowest states are too close to rank with confidence."]}, "run_times": {"this_property": ["r²SCAN+U+rVV10 single point, 14 runs (114 atoms, 12 k-points, spin-polarised): 17 to 37 s each on 16 vCPUs, summing to 6.2 min.", "UppASD, classical Heisenberg Monte Carlo temperature scan with the model's ground state (1 spin and 1 coupling per cell, supercells of some thousands of spins): 21 s on 16 vCPUs (AMD EPYC).", "Together these used 1.7 vCPU-hours."]}}